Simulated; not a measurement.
{"formula": "LaPt3Ge2", "space_group": "P6_3/mmc", "property": "Bader charges", "method": {"name": "r²SCAN, with Bader's analysis of the density", "program": "our DFT code", "known_error": "In our tests on over 100 crystals, our DFT code's and VASP's mean charges of an element differed by 0.01 e in the median, and by about 0.3 e at most, in perchlorates, where our DFT code's match a calculation with all the electrons."}, "notes": ["Sites are numbered by element in the order of the structure's list, and are given only where an element's atoms differ by 0.05 e or more.", "A Bader charge is not an oxidation state: in a salt it's usually smaller, and in an alloy it also counts how the atoms share the space.", "Our own script averages the atoms' charges, and gives any maximum of the density on a bond between two like atoms of a non-metal or metalloid to those atoms.", "Electrons between the atoms, as in an electride, count as an atom's unless the density has a maximum there.", "The values leave out spin–orbit coupling."], "values": {"mean_charges_e": {"La": 1.66, "Pt": -0.71, "Ge": 0.24}, "charges_of_unlike_sites_e": {"Pt1": -0.38, "Pt2": -0.87}, "mean_basin_volumes_Å3": {"La": 21.2, "Pt": 19.9, "Ge": 15.9}}, "structure": {"cell": {"a": 4.327, "c": 13.906}, "sites": [["La", "2b", 0, 0, 0.25], ["Pt", "2a", 0, 0, 0], ["Pt", "4f", "1/3", "2/3", 0.0894], ["Ge", "4f", "1/3", "2/3", 0.606]], "relaxed_in": "r²SCAN", "starting_structure": "a calculated one from the Alexandria database"}, "ground_state": {"method": "r²SCAN", "program": "our DFT code", "energy_above_hull_meV_per_atom": 90, "magnetic_order": "none"}, "notes_on_the_results": {"notes": ["The remaining notes are on the crystal's structure and ground state.", "Another structure of this formula, one from Alexandria in space group C2/m, lies 76 meV per atom below the crystal."]}, "run_times": {"this_property": ["Our DFT code, r²SCAN single point with Bader charges (12 atoms, 576 k-points): 55 s on 4 vCPUs (Intel Xeon)."]}}